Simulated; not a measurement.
{"formula": "C20H40CoN4O12", "space_group": "P-1", "property": "electric field gradients and quadrupole couplings", "method": {"name": "r²SCAN+rVV10", "program": "dft", "known_error": "In our tests on 74 crystals, none a known magnet or with a U, 83 quadrupole couplings lay typically 10% from the measured ones, but small ones can be far off, and in four salts with nearly degenerate d orbitals Fe's Mössbauer splittings were mostly 1.6 to 3 times too large."}, "notes": ["The gradients are for atoms at rest. Vzz is the tensor's principal value of largest size. A coupling is the size of eQVzz/h, for the isotope's tabulated quadrupole moment Q (Stone, IAEA, INDC(NDS)-0833, 2021). A site's number counts its element's sites in the structure's order.", "The gradients are those of the magnetic state, whose order, uneven filling of the orbitals or slight distortion can give a site a gradient or an asymmetry that the structure's symmetry forbids. Where it makes a site's atoms differ, the largest is given. An NQR line leaves out the hyperfine field of that order, which would split it.", "Our tests had no ²H, and no ¹⁴N in a molecule. Where water or a CH₃, NH₃ or NH₄ group turns, a measured coupling is an average, and can be far smaller.", "The remaining notes are on the crystal's structure and ground state.", "Without a U, the gap in r²SCAN+rVV10 of a compound with moments on an open d shell can be several times too narrow.", "r²SCAN+rVV10 can choose the wrong magnetic order, or give one to a crystal that really has none."], "caution": "Some of these results are doubtful; see the notes after them.", "values": {"sites": {"N1": {"Vzz_1e21_V_per_m2": -7.46, "asymmetry": 0.11, "isotope": "14N", "quadrupole_coupling_size_MHz": 3.69, "highest_NQR_line_MHz": 2.86}, "N2": {"Vzz_1e21_V_per_m2": -7.45, "asymmetry": 0.09, "isotope": "14N", "quadrupole_coupling_size_MHz": 3.68, "highest_NQR_line_MHz": 2.84}, "H1": {"Vzz_1e21_V_per_m2": 2.74, "asymmetry": 0.07, "isotope": "2H", "quadrupole_coupling_size_MHz": 0.189, "highest_NQR_line_MHz": 0.145}, "H2": {"Vzz_1e21_V_per_m2": 2.72, "asymmetry": 0.08, "isotope": "2H", "quadrupole_coupling_size_MHz": 0.188, "highest_NQR_line_MHz": 0.145}, "H3": {"Vzz_1e21_V_per_m2": 2.72, "asymmetry": 0.09, "isotope": "2H", "quadrupole_coupling_size_MHz": 0.188, "highest_NQR_line_MHz": 0.145}, "H4": {"Vzz_1e21_V_per_m2": 2.66, "asymmetry": 0.09, "isotope": "2H", "quadrupole_coupling_size_MHz": 0.184, "highest_NQR_line_MHz": 0.142}, "H5": {"Vzz_1e21_V_per_m2": 2.81, "asymmetry": 0.05, "isotope": "2H", "quadrupole_coupling_size_MHz": 0.194, "highest_NQR_line_MHz": 0.148}, "H6": {"Vzz_1e21_V_per_m2": 2.72, "asymmetry": 0.07, "isotope": "2H", "quadrupole_coupling_size_MHz": 0.188, "highest_NQR_line_MHz": 0.144}, "H7": {"Vzz_1e21_V_per_m2": 2.9, "asymmetry": 0.04, "isotope": "2H", "quadrupole_coupling_size_MHz": 0.201, "highest_NQR_line_MHz": 0.152}, "H8": {"Vzz_1e21_V_per_m2": 2.68, "asymmetry": 0.08, "isotope": "2H", "quadrupole_coupling_size_MHz": 0.185, "highest_NQR_line_MHz": 0.143}, "H9": {"Vzz_1e21_V_per_m2": 3.0, "asymmetry": 0.11, "isotope": "2H", "quadrupole_coupling_size_MHz": 0.207, "highest_NQR_line_MHz": 0.161}, "H10": {"Vzz_1e21_V_per_m2": 2.82, "asymmetry": 0.05, "isotope": "2H", "quadrupole_coupling_size_MHz": 0.195, "highest_NQR_line_MHz": 0.149}, "H11": {"Vzz_1e21_V_per_m2": 2.91, "asymmetry": 0.03, "isotope": "2H", "quadrupole_coupling_size_MHz": 0.201, "highest_NQR_line_MHz": 0.152}, "H12": {"Vzz_1e21_V_per_m2": 2.59, "asymmetry": 0.07, "isotope": "2H", "quadrupole_coupling_size_MHz": 0.179, "highest_NQR_line_MHz": 0.138}, "H13": {"Vzz_1e21_V_per_m2": 3.16, "asymmetry": 0.12, "isotope": "2H", "quadrupole_coupling_size_MHz": 0.218, "highest_NQR_line_MHz": 0.17}, "H14": {"Vzz_1e21_V_per_m2": 2.53, "asymmetry": 0.06, "isotope": "2H", "quadrupole_coupling_size_MHz": 0.175, "highest_NQR_line_MHz": 0.134}, "H15": {"Vzz_1e21_V_per_m2": 2.69, "asymmetry": 0.07, "isotope": "2H", "quadrupole_coupling_size_MHz": 0.186, "highest_NQR_line_MHz": 0.143}, "H16": {"Vzz_1e21_V_per_m2": 3.22, "asymmetry": 0.14, "isotope": "2H", "quadrupole_coupling_size_MHz": 0.223, "highest_NQR_line_MHz": 0.175}, "H17": {"Vzz_1e21_V_per_m2": 2.68, "asymmetry": 0.08, "isotope": "2H", "quadrupole_coupling_size_MHz": 0.185, "highest_NQR_line_MHz": 0.143}, "H18": {"Vzz_1e21_V_per_m2": 3.75, "asymmetry": 0.11, "isotope": "2H", "quadrupole_coupling_size_MHz": 0.259, "highest_NQR_line_MHz": 0.202}, "H19": {"Vzz_1e21_V_per_m2": 2.67, "asymmetry": 0.09, "isotope": "2H", "quadrupole_coupling_size_MHz": 0.184, "highest_NQR_line_MHz": 0.142}, "H20": {"Vzz_1e21_V_per_m2": 2.74, "asymmetry": 0.07, "isotope": "2H", "quadrupole_coupling_size_MHz": 0.189, "highest_NQR_line_MHz": 0.145}, "Co": {"Vzz_1e21_V_per_m2": -10.9, "asymmetry": 0.72, "Vzz_axis": "at 40° to its shortest bond (to O)", "isotope": "59Co", "quadrupole_coupling_size_MHz": 110, "highest_NQR_line_MHz": 22.4}, "C1": {"Vzz_1e21_V_per_m2": 2.76, "asymmetry": 0.34}, "C2": {"Vzz_1e21_V_per_m2": 3.44, "asymmetry": 0.28}, "C3": {"Vzz_1e21_V_per_m2": 3.52, "asymmetry": 0.35}, "C4": {"Vzz_1e21_V_per_m2": 3.32, "asymmetry": 0.07}, "C5": {"Vzz_1e21_V_per_m2": 3.08, "asymmetry": 0.18}, "C6": {"Vzz_1e21_V_per_m2": 3.13, "asymmetry": 0.11}, "C7": {"Vzz_1e21_V_per_m2": 3.37, "asymmetry": 0.57}, "C8": {"Vzz_1e21_V_per_m2": 3.38, "asymmetry": 0.55}, "C9": {"Vzz_1e21_V_per_m2": 3.44, "asymmetry": 0.18}, "C10": {"Vzz_1e21_V_per_m2": 3.1, "asymmetry": 0.17}, "O1": {"Vzz_1e21_V_per_m2": -12.0, "asymmetry": 0.7, "isotope": "17O", "quadrupole_coupling_size_MHz": 7.41, "highest_NQR_line_MHz": 2.06}, "O2": {"Vzz_1e21_V_per_m2": -12.0, "asymmetry": 0.66, "isotope": "17O", "quadrupole_coupling_size_MHz": 7.44, "highest_NQR_line_MHz": 2.08}, "O3": {"Vzz_1e21_V_per_m2": -11.5, "asymmetry": 0.86, "isotope": "17O", "quadrupole_coupling_size_MHz": 7.13, "highest_NQR_line_MHz": 1.93}, "O4": {"Vzz_1e21_V_per_m2": -11.8, "asymmetry": 0.67, "isotope": "17O", "quadrupole_coupling_size_MHz": 7.3, "highest_NQR_line_MHz": 2.04}, "O5": {"Vzz_1e21_V_per_m2": -14.2, "asymmetry": 0.42, "isotope": "17O", "quadrupole_coupling_size_MHz": 8.78, "highest_NQR_line_MHz": 2.55}, "O6": {"Vzz_1e21_V_per_m2": -12.8, "asymmetry": 0.89, "isotope": "17O", "quadrupole_coupling_size_MHz": 7.93, "highest_NQR_line_MHz": 2.13}}}, "structure": {"cell": {"a": 8.148, "b": 8.767, "c": 11.291, "alpha": 79.7, "beta": 70.79, "gamma": 60.61}, "sites": [["N", "2i", 0.1562, 0.4006, 0.6378], ["N", "2i", 0.3995, 0.497, 0.8457], ["H", "2i", -0.0492, 0.6478, 0.5949], ["H", "2i", 0.0652, 0.497, 0.8178], ["H", "2i", 0.108, 0.5365, 0.2209], ["H", "2i", 0.1012, 0.2802, 0.8138], ["H", "2i", 0.1596, 0.5382, 0.4672], ["H", "2i", 0.1797, 0.6331, 0.5848], ["H", "2i", 0.2373, 0.9537, 0.6105], ["H", "2i", 0.3747, 0.2725, 0.928], ["H", "2i", 0.2801, 0.0304, 0.0131], ["H", "2i", 0.3165, 0.4312, 0.0345], ["H", "2i", 0.3337, 0.9558, 0.3795], ["H", "2i", 0.2832, 0.75, 0.7811], ["H", "2i", 0.37, 0.9419, 0.8773], ["H", "2i", 0.3177, 0.1361, 0.6501], ["H", "2i", 0.3162, 0.6324, 0.2718], ["H", "2i", 0.3384, 0.149, 0.2189], ["H", "2i", 0.5651, 0.297, 0.9524], ["H", "2i", 0.4044, 0.2039, 0.3139], ["H", "2i", 0.4852, 0.4534, 0.3429], ["H", "2i", 0.4957, 0.656, 0.311], ["Co", "1a", 0, 0, 0], ["C", "2i", 0.0552, -0.0006, 0.3691], ["C", "2i", 0.0482, 0.4098, 0.7698], ["C", "2i", 0.1113, 0.0014, 0.2288], ["C", "2i", 0.1327, 0.9759, 0.5621], ["C", "2i", 0.1092, 0.5642, 0.5668], ["C", "2i", 0.1874, 0.9755, 0.4323], ["C", "2i", 0.2768, 0.6662, 0.8653], ["C", "2i", 0.2958, 0.2487, 0.5841], ["C", "2i", 0.4141, 0.3667, 0.9466], ["C", "2i", 0.4677, 0.5641, 0.2772], ["O", "2i", -0.0152, 1.0347, 0.8193], ["O", "2i", 0.1627, 0.7282, 0.969], ["O", "2i", 0.2523, 0.0298, 0.9342], ["O", "2i", 0.2484, 0.0385, 0.1683], ["O", "2i", 0.3937, 0.2319, 0.4727], ["O", "2i", 0.417, 0.2023, 0.2253]], "relaxed_in": "r²SCAN+rVV10", "starting_structure": "a measured one from the Crystallography Open Database"}, "ground_state": {"method": "r²SCAN+rVV10", "program": "dft", "energy_above_hull_meV_per_atom": 126, "magnetic_order": "ferromagnetic", "kind_of_order_is_decided_in_this_method": false}, "notes_on_the_results": {"notes": ["By Löwdin's projections, Co's d orbitals hold 7.24 electrons, and dxy + dx²−y² − (dxz + dyz)/2 − dz² is −0.41, with z along the axis of Vzz. These counts move charge from anions to cations, so they compare only between sites with like neighbours, and to about 0.03 electron. A positive imbalance makes Vzz more positive, but uneven p orbitals, which aren't counted, often outweigh it.", "Where the asymmetry is near 1, Vzz's sign and axis say little.", "The remaining notes are on the crystal's structure and ground state.", "The crystal's relaxation moved far from the starting structure.", "Its volume ends 11% smaller than in the measured structure from which it began. The calculation leaves out thermal and zero-point expansion.", "The magnetic order is undecided, since the lowest states are too close to rank with confidence. The spins lie 8.1 Å or more apart and hardly couple, so they would be paramagnetic at all but the lowest temperatures."]}, "run_times": {"this_property": ["r²SCAN+rVV10 single point with electric field gradients, with its SCF unconverged (77 atoms, 80 k-points, spin-polarised): 11 min on 16 vCPUs (AMD EPYC).", "r²SCAN+rVV10 single point with electric field gradients (77 atoms, 80 k-points, spin-polarised): 6.5 min on 32 vCPUs (AMD EPYC).", "r²SCAN+rVV10 single point, with its SCF unconverged (77 atoms, 80 k-points, spin-polarised): 12 min on 16 vCPUs (AMD EPYC).", "r²SCAN+rVV10 single point (77 atoms, 80 k-points, spin-polarised): 6.5 min on 32 vCPUs (AMD EPYC).", "Together these used 13 vCPU-hours."]}}